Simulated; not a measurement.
{"property": "capture of carriers at a defect's level", "host": "4H-SiC", "formula": "SiC", "space_group": "P6_3mc", "defect": "vanadium (V, which isn't a vacancy) on a site of Si", "symbol": "V_Si", "level": "(0/-1)", "lies_on": "the quasi-cubic site of Si", "series": ["Capture at the levels of V_Si in 4H-SiC", "Capture at the (0/-1) level of V_Si in 4H-SiC, alone and with a neighbouring defect", "Capture at the (0/-1) level of defects on a site of Si in 4H-SiC", "Capture at the (0/-1) level of V on a group-IV site, in several hosts"], "method": "Every value is calculated by DFT, and not measured, in our plane-wave PAW DFT code. Each is under its method's name: the screened hybrid HSE06; DD-r²SCAN, which is r²SCAN with a share of 1/ε∞ = 0.151 of unscreened exact exchange; the middle-range hybrid HISS; or plain r²SCAN, whose gap is too narrow. The cell has 160 sites, on r²SCAN's lattice, with a shifted 2×2×2 k-mesh and smooth cutoffs centred on 390 eV (HSE06, DD-r²SCAN, HISS and r²SCAN). Each charge's start came from a search of many sites, shapes and spins in r²SCAN and HSE06, on an earlier build. HSE06 relaxed those starts. To find two states that a downhill path joins, one charge's structure is then given the other charge and relaxed. Each method relaxed both states at those spins, and followed each along the line through the minima, with closed shells kept unpolarised. Lower electronic states were searched for at both minima's structures, and not at the other points. The points take a looser SCF tolerance than the default, which moved a test's energy by under 0.2 meV. Where the carrier leaves its orbital on the defect, the difference of the two curves is extended as a straight line. Levels have Kumagai and Oba's correction (Phys. Rev. B 89, 195205), and count from that method's own band edges. The ions beyond the cell are added, as a second vibration that a point charge displaces, to the relaxation energies, Huang–Rhys factors, light, barriers and cross-sections. Cross-sections follow Alkauskas, Yan and Van de Walle (Phys. Rev. B 90, 075202), on each method's anharmonic curves. All take HSE06's electron–phonon coupling with the bands within 26 meV of the edge, uncorrected for the cell's charge, and a point charge's Sommerfeld factor at HSE06's harmonic mean mass. That analysis is by our own code. There is no spin–orbit coupling, dispersion term, vibrational entropy or narrowing of the gap by vibrations.", "lab_check": {"result": "This kind missed most of the marks that were set before it was compared with measurements. Only its levels passed. The figures are HSE06's, mostly for Si, Ge and GaN, and no gate oxide or silicon nitride was checked.", "levels": "Passed in HSE06 and DD-r²SCAN, and missed in the other two. 55 of 57 were found, and missed by 0.13 eV on average (10% of the gap), and by up to 0.67. DD-r²SCAN's missed by 0.13, HISS's by 0.18 and r²SCAN's by 0.28. Differences within a host missed by 0.14 eV, which is 90% of their mean size, though those over 0.2 eV had the right sign in 93% of pairs. The only three in oxides (Ga₂O₃ and ZnO) were all about 0.4 eV too shallow (34 to 71% of their depth). HSE06's gaps of GaN and AlN are 8% too narrow, and the other hybrids' 5 to 16% too wide. Oxides' gaps may be further off.", "relaxation_energies": "Missed. 20 were too large by 0.17 eV on average (53% of the measured mean), as an offset and not a factor, and the other hybrids' were larger still. In GaN about 0.07 eV of that comes from how the measured ones are defined. Changes within a host were good to 28%, and those over 0.1 eV had the right sign in 96% of pairs. Ten phonon energies were 37% too low, largely as they leave out the ions beyond the cell.", "light": "Missed. All 16 energies were too low, by 0.45 eV on average (17%; DD-r²SCAN's missed by 12% and HISS's by 11%) and by up to 1.3 in ZnO, though changes over 0.2 eV within a host all had the right sign. Ten widths in GaN were within 11% on average, but their order was unreliable.", "cross_sections": "Missed badly. 30 of 44 got a value. The 16 that release under three times their relaxation energy were off by a median factor of 10, and by up to 10⁵. The other 14 were off by a median factor of about 6,000, and by up to 10¹⁰ or more, nearly all too low, as were all 7 at attractive centres.", "barriers": "Missed. The cross-sections' own had a value for only 11, which missed by 0.02 eV on average, or as much as their size. Of the 16 classical barriers on the curves, 8 were under 0.1 eV, and the rest were 0.12 to 2.3 eV. So a high barrier or a small cross-section here doesn't show that the real capture is slow."}, "known_error": "A random sample, of 69 levels of 25 defects, was repeated in HSE06 in a cell about twice as large, at one k-point. In gaps over 2 eV the levels moved by 0.3% of the gap on average, the relaxation energies by 1.5% of their mean and the barriers by 5% of theirs. In narrower gaps those were 1.3%, 7% and 27%, the last mostly in a few cases. Cross-sections typically moved under twofold, but at worst by over 10⁵ (in Ge). By the later, fuller set of those repeats, about one in nine distances between the minima, and one in seven Huang–Rhys factors, moved by 10% or more. Searching 26 crossings in all coordinates changed their barriers by about 20% of their mean, and lowered 5 by over 0.1 eV. In a small cell, VASP's HSE06 repeated 172 sums of the two relaxation energies to 0.3% of their mean in the wider gaps, and to 0.5% in the narrower. In one more it ended in another electronic state, and was 55% higher. A barrier that rests on an extended curve is rough. Searching 61 defects again, with three times the random moves, found a lower state at 7 of their 183 stable charges (4%).", "definitions": "Q is the mass-weighted distance along the straight line from the higher charge's minimum (x = 0) to the lower's (x = 1). A charge's relaxation energy is its energy at the other's structure above its own minimum. Its phonon energy is from the cell's curvature along Q about that minimum, and its Huang–Rhys factor counts the phonons in its relaxation. A barrier on the curves is the least classical energy at which the two states meet, with the carrier at its band's edge. Tunnelling or a crossing off the line can make a real activation energy far lower, and a repulsive centre's field adds to it. Marcus's is (released − λ)²/4λ, for the mean relaxation energy λ, where the two are within twofold. A capture is inverted if it releases more than the final charge's relaxation energy. Light's energies are vertical ones, between the level and that band's edge. They're given where they lie in the gap and both charges keep the carrier on the defect, and don't show that it glows. A width is at half height, for a Gaussian. It takes one vibration along the line for all those in the cell, and so is narrower than they would give wherever soft and stiff ones both take part. A cross-section is for direct capture by many phonons alone, into one final structure, and is the coefficient over √(3kT/m), with the density-of-states mass. It leaves out capture through excited or hydrogen-like states, other vibrations, Auger capture and light, so a real one can be far larger. The carrier is taken to be in its band, though many oxides trap holes by themselves. A host's atom between the sites, with an empty site beside it, has sometimes just swung aside by about 1 Å, with its bonds whole. A small v is a vacancy.", "band_gap_eV": {"HSE06": 3.14, "DD-r²SCAN": 3.5, "HISS": 3.68, "r²SCAN": 2.61}, "level_above_valence_band_eV": {"HSE06": 1.96, "DD-r²SCAN": 2.04, "HISS": 1.98, "r²SCAN": 1.76}, "distance_between_the_minima_u½Å": {"HSE06": 0.61, "DD-r²SCAN": 0.61, "HISS": 0.64, "r²SCAN": 0.57}, "longest_move_of_an_atom_Å": {"HSE06": 0.07, "DD-r²SCAN": 0.07, "HISS": 0.07, "r²SCAN": 0.06}, "part_of_each_relaxation_energy_from_ions_beyond_the_cell_eV": 0.09, "states": [{"charge": 0, "net_spin_μB": 1, "structure_in_HSE06": "One V lies on a 4-fold site of Si, with 4 C at 1.96 to 1.99 Å.", "relaxation_energy_eV": {"HSE06": 0.38, "DD-r²SCAN": 0.38, "HISS": 0.43, "r²SCAN": 0.33}, "phonon_energy_meV": {"HSE06": 82, "DD-r²SCAN": 82, "HISS": 85, "r²SCAN": 79}, "Huang_Rhys_factor": {"HSE06": 4.3, "DD-r²SCAN": 4.3, "HISS": 4.8, "r²SCAN": 3.8}}, {"charge": -1, "net_spin_μB": 2, "structure_in_HSE06": "One V lies on a 4-fold site of Si, with 4 C at 2.02 to 2.05 Å.", "relaxation_energy_eV": {"HSE06": 0.38, "DD-r²SCAN": 0.38, "HISS": 0.43, "r²SCAN": 0.33}, "phonon_energy_meV": {"HSE06": 80, "DD-r²SCAN": 81, "HISS": 83, "r²SCAN": 78}, "Huang_Rhys_factor": {"HSE06": 4.4, "DD-r²SCAN": 4.4, "HISS": 4.9, "r²SCAN": 3.8}}], "electron_capture": {"reaction": "V_Si(0) + e⁻ → V_Si(-1)", "centre": "neutral", "energy_released_eV": {"HSE06": 1.18, "DD-r²SCAN": 1.47, "HISS": 1.7, "r²SCAN": 0.85}, "Marcus's_barrier_eV": {"HSE06": 0.42, "DD-r²SCAN": 0.77, "HISS": 0.93, "r²SCAN": 0.21}, "emitted_light_eV": {"HSE06": 0.8, "DD-r²SCAN": 1.08, "HISS": 1.27, "r²SCAN": 0.52}, "its_width_at_0_K_eV": {"HSE06": 0.43, "DD-r²SCAN": 0.44, "HISS": 0.47, "r²SCAN": 0.4}, "absorbed_light_that_frees_the_carrier_eV": {"HSE06": 1.56, "DD-r²SCAN": 1.85, "HISS": 2.13, "r²SCAN": 1.18}, "doubts_on_the_cross_section": "In HSE06 the capture releases over three times its relaxation energy, where one vibration gives far too little, and other routes usually take over.", "direct_multiphonon_cross_section_at_300_K_cm²": {"HSE06": 5.7e-20, "DD-r²SCAN": 1.8e-21, "HISS": 3.9e-22, "r²SCAN": 6.6e-19}, "its_range_among_the_hybrids_in_decades": 2.2, "in_HSE06": {"coupling_eV_per_u½Å": 0.0037, "coupling_taken_at": "V_Si(-1)", "Sommerfeld_factor_at_300_K": 1.0, "coefficient_at_300_K_cm³_per_s": 1.1e-12, "cross_section_cm²": {"150 K": 6.8e-20, "450 K": 6.9e-20}, "its_activation_energy_near_300_K_eV": 0.0}}, "hole_capture": {"reaction": "V_Si(-1) + h⁺ → V_Si(0)", "centre": "attractive", "energy_released_eV": {"HSE06": 1.96, "DD-r²SCAN": 2.04, "HISS": 1.98, "r²SCAN": 1.76}, "barrier_rests_on_an_extended_curve_in": "HSE06", "Marcus's_barrier_eV": {"HSE06": 1.65, "DD-r²SCAN": 1.79, "HISS": 1.39, "r²SCAN": 1.55}, "emitted_light_eV": {"HSE06": 1.58, "DD-r²SCAN": 1.65, "HISS": 1.55, "r²SCAN": 1.42}, "its_width_at_0_K_eV": {"HSE06": 0.43, "DD-r²SCAN": 0.43, "HISS": 0.46, "r²SCAN": 0.41}, "absorbed_light_that_frees_the_carrier_eV": {"HSE06": 2.34, "DD-r²SCAN": 2.42, "HISS": 2.42, "r²SCAN": 2.08}, "doubts_on_the_cross_section": "In HSE06 the capture releases over three times its relaxation energy, where one vibration gives far too little, and other routes usually take over. An attractive centre often captures much faster through its hydrogen-like states.", "direct_multiphonon_cross_section_at_300_K_cm²": {"HSE06": 1.2e-22, "DD-r²SCAN": 3.3e-23, "HISS": 5.3e-22, "r²SCAN": 6.1e-22}, "its_range_among_the_hybrids_in_decades": 1.2, "in_HSE06": {"coupling_eV_per_u½Å": 0.01, "coupling_taken_at": "V_Si(0)", "Sommerfeld_factor_at_300_K": 13.0, "coefficient_at_300_K_cm³_per_s": 1.1e-15, "cross_section_cm²": {"150 K": 1.6e-22, "450 K": 2.1e-22}, "its_activation_energy_near_300_K_eV": 0.01}}, "agreement_between_methods": {"the_level_lies": {"in the gap's upper half": "HSE06, DD-r²SCAN, HISS and r²SCAN"}, "the_lower_barrier_on_the_curves_is": {"the electron's": "HSE06, DD-r²SCAN, HISS and r²SCAN"}, "the_electron's_capture_is": {"inverted": "HSE06, DD-r²SCAN, HISS and r²SCAN"}, "the_hole's_capture_is": {"inverted": "HSE06, DD-r²SCAN, HISS and r²SCAN"}, "range_of_λ_among_the_hybrids_as_percent_of_its_mean": 13}, "atoms_in_HSE06": {"orbital_that_takes_the_carrier": "By Löwdin's projections at x = 0.5 and one k-point, which can make like atoms differ, it has 84% on V1 (mostly d), and 1% on the half of the atoms that is furthest from the defect.", "bonds_and_near_distances_that_change_most_Å_from_0_to_-1": ["C1–V1 1.955 → 2.022", "C4–V1 1.986 → 2.052", "C2–V1 1.963 → 2.019", "C3–V1 1.963 → 2.019", "Si1–C1 1.887 → 1.846", "Si2–C2 1.876 → 1.838"], "columns": "atom | place at x = 0, in Å from the defect's middle | move to x = 1, in Å | moments at x = 0 and 1, in μB | Bader charges likewise", "nearest_atoms": ["V1 | 0.00 0.00 0.00 | 0.01 0.00 -0.01 | 0.95 1.77 | 1.68 1.53", "C1 | -1.62 -0.93 -0.58 | -0.05 -0.03 -0.04 | -0.01 0.01 | -2.57 -2.70", "C3 | 0.02 1.87 -0.61 | -0.01 0.06 -0.01 | 0.00 0.01 | -2.57 -2.69", "C4 | -0.01 -0.01 1.99 | 0.01 0.01 0.06 | 0.00 0.02 | -2.58 -2.70", "Si1 | -1.54 -0.89 -2.47 | -0.01 -0.01 0.01 | 0.00 0.01 | 2.85 2.86", "Si2 | 1.55 -2.67 0.05 | 0.01 0.00 -0.01 | 0.00 0.01 | 2.86 2.87"]}, "curves_in_HSE06": {"columns": "x | Q in u½Å | the cell's energy in eV above its own minimum, of V_Si(0) | of V_Si(-1). Brackets mark a point that the curve leaves out, as one charge's electrons are changing their state there or before it, and a dash one that wasn't obtained.", "points": ["-2.82 | -1.72 | 2.610 | 4.328", "-2.10 | -1.28 | 1.409 | 2.834", "-1.39 | -0.85 | 0.608 | 1.682", "-0.69 | -0.42 | 0.145 | 0.830", "0.00 | 0.00 | 0.000 | 0.289", "0.25 | 0.15 | 0.019 | 0.162", "0.50 | 0.31 | 0.074 | 0.072", "0.75 | 0.46 | 0.165 | 0.018", "1.00 | 0.61 | 0.291 | 0.000", "1.70 | 1.04 | 0.823 | 0.138", "2.46 | 1.50 | 1.686 | 0.595", "3.25 | 1.98 | (2.802) | 1.395", "4.09 | 2.50 | – | 2.593"]}, "host_crystal": {"primitive_cell_Å": ["3.0779 0.0000 0.0000", "-1.5390 2.6655 0.0000", "0.0000 0.0000 10.0772"], "supercell_matrix": [[0, 4, 0], [2, -1, -1], [-5, -2, 0]], "nearest_image_Å": 12.3, "means_over_directions_in_r²SCAN": {"optical_permittivity": 6.64, "static_permittivity": 10.0, "mean_longitudinal_optical_phonon_meV": 121}, "masses_of_one_band_and_valley_in_HSE06": {"electron": {"density_of_states": 0.35, "harmonic_mean": 0.34}, "hole": {"density_of_states": 1.6, "harmonic_mean": 0.68}}}, "run_times": ["HSE06 relaxation and search for lower electronic states in our DFT code, 3 runs (160 atoms): 28 to 34 s each on one H200.", "HSE06 in our DFT code: both charges' relaxations, the points of both curves, and the searches for lower electronic states (160 atoms): 203 s on one H200.", "HSE06 relaxation of the perfect supercell, and band edges in the primitive cell, in our DFT code (160 atoms): 12 s on one H200.", "HSE06 electron–phonon couplings with the band edges in our DFT code (160 atoms): 138 s on one H200.", "DD-r²SCAN in our DFT code: both charges' relaxations, the points of both curves, and the searches for lower electronic states (160 atoms): 284 s on one H200.", "DD-r²SCAN relaxation of the perfect supercell, and band edges in the primitive cell, in our DFT code (160 atoms): 15 s on one H100.", "HISS in our DFT code: both charges' relaxations, the points of both curves, and the searches for lower electronic states (160 atoms): 258 s on one H200.", "HISS relaxation of the perfect supercell, and band edges in the primitive cell, in our DFT code (160 atoms): 33 s on one H200.", "r²SCAN in our DFT code: both charges' relaxations, the points of both curves, and the searches for lower electronic states (160 atoms): 822 s on 32 vCPUs (AMD EPYC).", "r²SCAN relaxation of the perfect supercell, and band edges in the primitive cell, in our DFT code (160 atoms): 17 s on 32 vCPUs (AMD EPYC)."]}